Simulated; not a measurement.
{"formula": "In(NO3)3", "space_group": "Cc", "property": "infrared spectrum", "method": {"name": "r²SCAN, from the harmonic vibrations at Γ and the Born charges", "program": "dft", "known_error": "In our tests of r²SCAN on 200 measured infrared and Raman lines of 41 crystals, half of the frequencies were within 1.6% and nine in ten within 7%, soft ones worst, but no intensity was compared with a measurement."}, "notes": ["By symmetry, the optical modes are 37A′ + 38A″, seen in both Raman and infrared spectra.", "Only a few kinds of bond are examined in naming a mode's motion, so it may also stretch others.", "The lines are at their harmonic, transverse frequencies. Stability away from Γ wasn't calculated. Intensities are areas, averaged over directions and for a mole of the formula as it's written. A relative one has the largest as 100. Brackets give the direction of the field that is absorbed. Only the main shares of the kinetic energy are given.", "The remaining notes are on the crystal's structure and ground state.", "The gap in r²SCAN is typically 20 to 30% too narrow, by our tests."], "caution": "Some of these results are doubtful; see the notes after them.", "structure": {"cell": {"a": 13.713, "b": 7.641, "c": 8.842, "beta": 122.23}, "sites": [["In", "4a", 0, 0.2292, 0], ["N", "4a", 0.0294, 0.4918, 0.7616], ["N", "4a", 0.2309, 0.162, 0.1845], ["N", "4a", 0.4321, 0.4388, 0.6996], ["O", "4a", 0.0424, 0.3321, 0.8116], ["O", "4a", 0.0559, 0.3864, 0.3635], ["O", "4a", 0.1615, 0.0593, 0.0649], ["O", "4a", 0.1908, 0.2958, 0.2156], ["O", "4a", 0.3361, 0.1312, 0.2678], ["O", "4a", 0.3648, 0.3312, 0.5858], ["O", "4a", 0.4074, 0.5103, 0.8023], ["O", "4a", 0.4879, 0.0118, 0.5952], ["O", "4a", 0.5246, 0.4723, 0.7075]], "relaxed_in": "r²SCAN", "starting_structure": "a calculated one from the Alexandria database"}, "values": {"infrared_active_lines": 75, "strongest_line_cm-1": 1422, "its_intensity_km_per_mol": 1245, "total_intensity_km_per_mol": 7059, "highest_polar_longitudinal_frequency_cm-1": 1550, "lines": [{"frequency_cm-1": 43, "symmetry": "A″ (∥ b)", "relative_intensity": 0, "raman_active": true, "kinetic_energy": "O 80%, N 19%", "motion": "shifts NO₃ groups"}, {"frequency_cm-1": 51, "symmetry": "A′ (⊥ b)", "relative_intensity": 0, "raman_active": true, "kinetic_energy": "O 80%, N 18%", "motion": "shifts NO₃ groups"}, {"frequency_cm-1": 63, "symmetry": "A″ (∥ b)", "relative_intensity": 0, "raman_active": true, "kinetic_energy": "O 80%, N 16%", "motion": "shifts NO₃ groups"}, {"frequency_cm-1": 77, "symmetry": "A′ (⊥ b)", "relative_intensity": 0, "raman_active": true, "kinetic_energy": "O 82%, N 17%", "motion": "shifts NO₃ groups"}, {"frequency_cm-1": 82, "symmetry": "A″ (∥ b)", "relative_intensity": 0, "raman_active": true, "kinetic_energy": "O 72%, In 17%"}, {"frequency_cm-1": 83, "symmetry": "A′ (⊥ b)", "relative_intensity": 1, "raman_active": true, "kinetic_energy": "O 58%, In 28%", "motion": "shifts NO₃ groups"}, {"frequency_cm-1": 92, "symmetry": "A′ (⊥ b)", "relative_intensity": 2, "raman_active": true, "kinetic_energy": "O 76%, In 16%"}, {"frequency_cm-1": 97, "symmetry": "A″ (∥ b)", "relative_intensity": 0, "raman_active": true, "kinetic_energy": "O 79%, In 16%", "motion": "turns NO₃ groups"}, {"frequency_cm-1": 102, "symmetry": "A″ (∥ b)", "relative_intensity": 2, "raman_active": true, "kinetic_energy": "O 63%, In 27%"}, {"frequency_cm-1": 116, "symmetry": "A″ (∥ b)", "relative_intensity": 0, "raman_active": true, "kinetic_energy": "O 75%"}, {"frequency_cm-1": 117, "symmetry": "A′ (⊥ b)", "relative_intensity": 1, "raman_active": true, "kinetic_energy": "O 72%, In 18%"}, {"frequency_cm-1": 125, "symmetry": "A′ (⊥ b)", "relative_intensity": 0, "raman_active": true, "kinetic_energy": "O 78%"}, {"frequency_cm-1": 128, "symmetry": "A″ (∥ b)", "relative_intensity": 0, "raman_active": true, "kinetic_energy": "O 60%, In 27%"}, {"frequency_cm-1": 130, "symmetry": "A′ (⊥ b)", "relative_intensity": 7, "raman_active": true, "kinetic_energy": "O 65%, In 28%"}, {"frequency_cm-1": 133, "symmetry": "A″ (∥ b)", "relative_intensity": 0, "raman_active": true, "kinetic_energy": "O 94%", "motion": "turns NO₃ groups"}, {"frequency_cm-1": 134, "symmetry": "A′ (⊥ b)", "relative_intensity": 2, "raman_active": true, "kinetic_energy": "O 71%, In 16%"}, {"frequency_cm-1": 140, "symmetry": "A′ (⊥ b)", "relative_intensity": 0, "raman_active": true, "kinetic_energy": "O 86%", "motion": "turns NO₃ groups"}, {"frequency_cm-1": 142, "symmetry": "A″ (∥ b)", "relative_intensity": 0, "raman_active": true, "kinetic_energy": "O 61%, In 32%"}, {"frequency_cm-1": 154, "symmetry": "A′ (⊥ b)", "relative_intensity": 0, "raman_active": true, "kinetic_energy": "O 89%", "motion": "turns NO₃ groups"}, {"frequency_cm-1": 162, "symmetry": "A″ (∥ b)", "relative_intensity": 0, "raman_active": true, "kinetic_energy": "O 85%", "motion": "shifts NO₃ groups"}, {"frequency_cm-1": 167, "symmetry": "A″ (∥ b)", "relative_intensity": 0, "raman_active": true, "kinetic_energy": "O 76%"}, {"frequency_cm-1": 170, "symmetry": "A′ (⊥ b)", "relative_intensity": 2, "raman_active": true, "kinetic_energy": "O 81%"}, {"frequency_cm-1": 176, "symmetry": "A″ (∥ b)", "relative_intensity": 0, "raman_active": true, "kinetic_energy": "O 74%", "motion": "shifts NO₃ groups"}, {"frequency_cm-1": 184, "symmetry": "A′ (⊥ b)", "relative_intensity": 2, "raman_active": true, "kinetic_energy": "O 92%", "motion": "turns NO₃ groups"}, {"frequency_cm-1": 190, "symmetry": "A″ (∥ b)", "relative_intensity": 0, "raman_active": true, "kinetic_energy": "O 91%", "motion": "turns NO₃ groups"}, {"frequency_cm-1": 195, "symmetry": "A′ (⊥ b)", "relative_intensity": 2, "raman_active": true, "kinetic_energy": "O 87%", "motion": "turns NO₃ groups"}, {"frequency_cm-1": 196, "symmetry": "A″ (∥ b)", "relative_intensity": 3, "raman_active": true, "kinetic_energy": "O 85%", "motion": "turns NO₃ groups"}, {"frequency_cm-1": 210, "symmetry": "A″ (∥ b)", "relative_intensity": 0, "raman_active": true, "kinetic_energy": "O 83%", "motion": "turns NO₃ groups"}, {"frequency_cm-1": 216, "symmetry": "A′ (⊥ b)", "relative_intensity": 3, "raman_active": true, "kinetic_energy": "O 81%", "motion": "shifts NO₃ groups"}, {"frequency_cm-1": 220, "symmetry": "A′ (⊥ b)", "relative_intensity": 1, "raman_active": true, "kinetic_energy": "O 95%", "motion": "turns NO₃ groups"}, {"frequency_cm-1": 225, "symmetry": "A″ (∥ b)", "relative_intensity": 0, "raman_active": true, "kinetic_energy": "O 95%", "motion": "turns NO₃ groups"}, {"frequency_cm-1": 244, "symmetry": "A″ (∥ b)", "relative_intensity": 0, "raman_active": true, "kinetic_energy": "O 68%, In 27%", "motion": "stretches In–O"}, {"frequency_cm-1": 245, "symmetry": "A′ (⊥ b)", "relative_intensity": 8, "raman_active": true, "kinetic_energy": "O 67%, In 22%", "motion": "shifts NO₃ groups"}, {"frequency_cm-1": 253, "symmetry": "A′ (⊥ b)", "relative_intensity": 1, "raman_active": true, "kinetic_energy": "O 93%", "motion": "turns NO₃ groups"}, {"frequency_cm-1": 264, "symmetry": "A″ (∥ b)", "relative_intensity": 0, "raman_active": true, "kinetic_energy": "O 74%, In 23%", "motion": "turns NO₃ groups"}, {"frequency_cm-1": 272, "symmetry": "A′ (⊥ b)", "relative_intensity": 0, "raman_active": true, "kinetic_energy": "O 71%, In 22%", "motion": "stretches In–O"}, {"frequency_cm-1": 275, "symmetry": "A″ (∥ b)", "relative_intensity": 5, "raman_active": true, "kinetic_energy": "O 71%, N 17%", "motion": "shifts NO₃ groups"}, {"frequency_cm-1": 334, "symmetry": "A′ (⊥ b)", "relative_intensity": 11, "raman_active": true, "kinetic_energy": "O 79%", "motion": "stretches In–O"}, {"frequency_cm-1": 355, "symmetry": "A″ (∥ b)", "relative_intensity": 5, "raman_active": true, "kinetic_energy": "O 81%", "motion": "stretches In–O"}, {"frequency_cm-1": 712, "symmetry": "A″ (∥ b)", "relative_intensity": 0, "raman_active": true, "kinetic_energy": "O 95%", "motion": "bends NO₃ groups"}, {"frequency_cm-1": 713, "symmetry": "A′ (⊥ b)", "relative_intensity": 0, "raman_active": true, "kinetic_energy": "O 95%", "motion": "bends NO₃ groups"}, {"frequency_cm-1": 716, "symmetry": "A″ (∥ b)", "relative_intensity": 0, "raman_active": true, "kinetic_energy": "O 94%", "motion": "bends NO₃ groups"}, {"frequency_cm-1": 718, "symmetry": "A′ (⊥ b)", "relative_intensity": 0, "raman_active": true, "kinetic_energy": "O 95%", "motion": "bends NO₃ groups"}, {"frequency_cm-1": 721, "symmetry": "A″ (∥ b)", "relative_intensity": 0, "raman_active": true, "kinetic_energy": "O 94%", "motion": "bends NO₃ groups"}, {"frequency_cm-1": 722, "symmetry": "A′ (⊥ b)", "relative_intensity": 0, "raman_active": true, "kinetic_energy": "O 94%", "motion": "bends NO₃ groups"}, {"frequency_cm-1": 760, "symmetry": "A′ (⊥ b)", "relative_intensity": 0, "raman_active": true, "kinetic_energy": "O 92%", "motion": "bends NO₃ groups"}, {"frequency_cm-1": 762, "symmetry": "A″ (∥ b)", "relative_intensity": 0, "raman_active": true, "kinetic_energy": "O 92%", "motion": "bends NO₃ groups"}, {"frequency_cm-1": 788, "symmetry": "A′ (⊥ b)", "relative_intensity": 0, "raman_active": true, "kinetic_energy": "O 90%", "motion": "bends NO₃ groups"}, {"frequency_cm-1": 789, "symmetry": "A″ (∥ b)", "relative_intensity": 0, "raman_active": true, "kinetic_energy": "O 91%", "motion": "bends NO₃ groups"}, {"frequency_cm-1": 792, "symmetry": "A″ (∥ b)", "relative_intensity": 0, "raman_active": true, "kinetic_energy": "O 93%", "motion": "bends NO₃ groups"}, {"frequency_cm-1": 794, "symmetry": "A″ (∥ b)", "relative_intensity": 1, "raman_active": true, "kinetic_energy": "N 77%, O 23%", "motion": "bends NO₃ groups"}, {"frequency_cm-1": 795, "symmetry": "A′ (⊥ b)", "relative_intensity": 0, "raman_active": true, "kinetic_energy": "O 82%, N 18%", "motion": "bends NO₃ groups"}, {"frequency_cm-1": 795, "symmetry": "A′ (⊥ b)", "relative_intensity": 0, "raman_active": true, "kinetic_energy": "N 66%, O 34%", "motion": "bends NO₃ groups"}, {"frequency_cm-1": 797, "symmetry": "A′ (⊥ b)", "relative_intensity": 1, "raman_active": true, "kinetic_energy": "N 75%, O 25%", "motion": "bends NO₃ groups"}, {"frequency_cm-1": 798, "symmetry": "A″ (∥ b)", "relative_intensity": 0, "raman_active": true, "kinetic_energy": "N 75%, O 25%", "motion": "bends NO₃ groups"}, {"frequency_cm-1": 804, "symmetry": "A″ (∥ b)", "relative_intensity": 0, "raman_active": true, "kinetic_energy": "N 75%, O 25%", "motion": "bends NO₃ groups"}, {"frequency_cm-1": 804, "symmetry": "A′ (⊥ b)", "relative_intensity": 1, "raman_active": true, "kinetic_energy": "N 74%, O 26%", "motion": "bends NO₃ groups"}, {"frequency_cm-1": 1071, "symmetry": "A″ (∥ b)", "relative_intensity": 4, "raman_active": true, "kinetic_energy": "O 96%", "motion": "stretches N–O symmetrically"}, {"frequency_cm-1": 1074, "symmetry": "A′ (⊥ b)", "relative_intensity": 1, "raman_active": true, "kinetic_energy": "O 97%", "motion": "stretches N–O symmetrically"}, {"frequency_cm-1": 1088, "symmetry": "A″ (∥ b)", "relative_intensity": 0, "raman_active": true, "kinetic_energy": "O 100%", "motion": "stretches N–O symmetrically"}, {"frequency_cm-1": 1088, "symmetry": "A′ (⊥ b)", "relative_intensity": 0, "raman_active": true, "kinetic_energy": "O 100%", "motion": "stretches N–O symmetrically"}, {"frequency_cm-1": 1093, "symmetry": "A″ (∥ b)", "relative_intensity": 0, "raman_active": true, "kinetic_energy": "O 100%", "motion": "stretches N–O symmetrically"}, {"frequency_cm-1": 1094, "symmetry": "A′ (⊥ b)", "relative_intensity": 0, "raman_active": true, "kinetic_energy": "O 100%", "motion": "stretches N–O symmetrically"}, {"frequency_cm-1": 1266, "symmetry": "A′ (⊥ b)", "relative_intensity": 57, "raman_active": true, "kinetic_energy": "N 76%, O 24%", "motion": "stretches N–O antisymmetrically"}, {"frequency_cm-1": 1286, "symmetry": "A″ (∥ b)", "relative_intensity": 97, "raman_active": true, "kinetic_energy": "N 74%, O 26%", "motion": "stretches N–O antisymmetrically"}, {"frequency_cm-1": 1359, "symmetry": "A′ (⊥ b)", "relative_intensity": 98, "raman_active": true, "kinetic_energy": "N 71%, O 29%", "motion": "stretches N–O antisymmetrically"}, {"frequency_cm-1": 1381, "symmetry": "A′ (⊥ b)", "relative_intensity": 23, "raman_active": true, "kinetic_energy": "N 69%, O 31%", "motion": "stretches N–O antisymmetrically"}, {"frequency_cm-1": 1386, "symmetry": "A″ (∥ b)", "relative_intensity": 26, "raman_active": true, "kinetic_energy": "N 69%, O 31%", "motion": "stretches N–O antisymmetrically"}, {"frequency_cm-1": 1391, "symmetry": "A″ (∥ b)", "relative_intensity": 5, "raman_active": true, "kinetic_energy": "N 70%, O 30%", "motion": "stretches N–O antisymmetrically"}, {"frequency_cm-1": 1422, "symmetry": "A′ (⊥ b)", "relative_intensity": 100, "raman_active": true, "kinetic_energy": "N 72%, O 28%", "motion": "stretches N–O antisymmetrically"}, {"frequency_cm-1": 1426, "symmetry": "A″ (∥ b)", "relative_intensity": 14, "raman_active": true, "kinetic_energy": "N 72%, O 28%", "motion": "stretches N–O antisymmetrically"}, {"frequency_cm-1": 1454, "symmetry": "A′ (⊥ b)", "relative_intensity": 40, "raman_active": true, "kinetic_energy": "N 71%, O 29%", "motion": "stretches N–O antisymmetrically"}, {"frequency_cm-1": 1489, "symmetry": "A″ (∥ b)", "relative_intensity": 5, "raman_active": true, "kinetic_energy": "N 71%, O 29%", "motion": "stretches N–O antisymmetrically"}, {"frequency_cm-1": 1528, "symmetry": "A′ (⊥ b)", "relative_intensity": 7, "raman_active": true, "kinetic_energy": "N 65%, O 35%", "motion": "stretches N–O antisymmetrically"}, {"frequency_cm-1": 1538, "symmetry": "A″ (∥ b)", "relative_intensity": 17, "raman_active": true, "kinetic_energy": "N 65%, O 35%", "motion": "stretches N–O antisymmetrically"}]}, "ground_state": {"method": "r²SCAN", "program": "dft", "energy_above_hull_meV_per_atom": 0, "magnetic_order": "none"}, "notes_on_the_results": {"notes": ["The second strongest line, at 1359 cm⁻¹, is 98% as strong as the strongest, so a small error could make them change places.", "The Born charges, as means over directions and each element's atoms, are 3.55 for In, 2.01 for N and −1.06 for O. A line's dipole needn't follow from the mean Born charges, since their principal values run from 0.22 to 3.61 for N and from −2.73 to −0.21 for O.", "The remaining notes are on the crystal's structure and ground state.", "The crystal's relaxation moved far from the starting structure."]}, "run_times": {"this_property": ["r²SCAN DFPT Γ-point phonons, permittivity and Born charges with their ground state (26 atoms, 3×3×3 k-mesh, further k-points of its own for the field's response): 82 s on 16 vCPUs (AMD EPYC)."]}}